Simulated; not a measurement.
{"molecule": "Pt(CO)2(OH2)", "what": "The cross section and rate for the ionisation of aquadicarbonylplatinum by electrons, with its polarisability, in the gas", "formula": "C2H2O3Pt", "ligands": {"CO": "carbonyl", "OH2": "aqua"}, "about": "Each species is calculated as one molecule in vacuum, in its lowest form found. Molecules are chosen to fill series, and some have never been made.", "series": ["The ions of Pt(CO)2L (L neutral), in the gas"], "method": {"structure": "The lowest form found of the neutral, a singlet, from starts that the learned potential OrbMol-v2 proposed. It was relaxed in ωB97X-D3(BJ), in PySCF.", "cross_section": "The binary-encounter-Bethe (BEB) model of Kim and Rudd (Phys. Rev. A 50, 3954), a formula with no fitted constant, on the binding and kinetic energies of Hartree–Fock orbitals from PySCF 2.15.1. Those are in def2-TZVP. The level with the largest share (100%) of the orbital that ωB97X-D3(BJ)'s ion lacks is moved to ωB97M-V's vertical ionisation energy, as is any that lies above that, and the others keep Hartree–Fock's energies, which are often too deep. The rates depend strongly on those levels, so they're rougher than the peak. It's the total over all the ions that a collision gives, but leaves out excitation followed by autoionisation. Orbitals of like energies are listed together. Atoms beyond Ne have that basis uncontracted, and SBKJC core potentials, after Huo and Kim (Chem. Phys. Lett. 319, 576). Ionisation from those cores is left out.", "on_G₀W₀'s_levels": "The same sum, on ωB97X-D3(BJ)'s orbitals in that basis, with their binding energies from PySCF's G₀W₀ (density-fitted, by analytic continuation), and with no level moved. Each estimates a band of the photoelectron spectrum, without spin–orbit coupling, though beyond about 20 eV a real band often breaks up into satellites. Levels that DFT puts deeper than 40 eV only keep DFT's energies, and are marked so. A level's make-up is Löwdin's, in the free atoms' orbitals.", "dipole_and_polarisability": "ωB97M-V without its VV10 term, in PySCF, with all electrons in x2c-TZVPPall and diffuse functions. The polarisability is the electronic part alone, from the dipole in small static fields."}, "checks_against_measurements": ["On 1 measured peak cross section of a transition metal's compound, BEB on Hartree–Fock's levels is off by 0.30 Å² (2.0%), but that is too few to judge. BEB on G₀W₀'s levels is off by 9.7%.", "The rates, and the cross sections away from the peak, aren't checked.", "On 23 measured first photoelectron bands of transition metals' compounds (mostly closed shells), G₀W₀ is off by a mean of 0.25 eV (2.6%) and at most 0.7 eV, which passes the limit of 5% that was set beforehand. Their deeper levels aren't checked.", "On 16 measured polarisabilities (of hydrides, halides, three metallocenes and OsO4), ωB97M-V is off by a mean of 0.31 Å³ (3.6%), which passes the limit of 6% that was set beforehand, as do its trends. It had no case like this one, so this counts as unchecked."], "vertical_ionisation_energy_eV": {"ωB97M-V": 8.59, "PBE0-D3(BJ)": 8.78, "r²SCAN-D4": 8.91, "B2GP-PLYP-D3(BJ)": 9.01, "CCSD(T)": 8.9}, "Hartree–Fock_orbitals_[binding_eV,kinetic_eV,electrons]": [[9.2, 47.9, 2, "moved to the ionisation energy"], [9.9, 55.2, 2], [10.4, 62.1, 2], [10.7, 62.4, 2], [11.2, 59.7, 2], [15.2, 59.9, 2], [17.0, 54.4, 6], [17.4, 52.3, 6], [19.2, 55.1, 2], [20.6, 48.7, 2], [21.7, 69.9, 2], [22.2, 61.7, 2], [37.8, 71.4, 2], [40.8, 77.7, 4], [69.9, 63.5, 6], [119.8, 48.8, 2], [309.7, 436.2, 4], [561.4, 794.4, 6]], "BEB_cross_section_Å²": {"10 eV": 0.211, "12 eV": 0.97, "15 eV": 2.28, "20 eV": 4.59, "30 eV": 8.75, "50 eV": 12.5, "70 eV": 13.7, "100 eV": 13.8, "200 eV": 11.6, "500 eV": 7.18, "1000 eV": 4.45}, "its_peak": {"eV": 87, "Å²": 13.9}, "BEB_rate_coefficient_for_Maxwellian_electrons_m³_per_s": {"kT = 2 eV": {"value": 4.6e-16, "with_the_methods'_highest_and_lowest_ionisation_energies": [4.1e-16, 4.6e-16]}, "kT = 3 eV": {"value": 3.2e-15, "with_the_methods'_highest_and_lowest_ionisation_energies": [2.9e-15, 3.2e-15]}, "kT = 5 eV": {"value": 1.8e-14, "with_the_methods'_highest_and_lowest_ionisation_energies": [1.8e-14, 1.8e-14]}, "kT = 10 eV": {"value": 9.1e-14, "with_the_methods'_highest_and_lowest_ionisation_energies": [8.9e-14, 9.1e-14]}}, "on_G₀W₀'s_levels": {"G₀W₀_levels_[binding_eV,kinetic_eV,electrons,make-up]": [[8.7, 49.4, 2, "53% Pt 5d, 24% Pt 6s"], [9.0, 61.7, 4, "92% Pt 5d"], [9.1, 55.9, 2, "62% Pt 5d"], [10.0, 60.3, 2, "83% Pt 5d"], [13.5, 59.7, 2, "93% O 2p"], [15.0, 54.8, 2, "35% O 2p, 26% C 2p"], [15.7, 54.6, 8, "66% O 2p, 22% C 2p"], [15.8, 52.2, 2, "61% O 2p, 31% C 2p"], [16.8, 61.1, 2, "49% O 2p"], [18.8, 69.5, 2, "51% O 2p, 22% C 2s"], [19.2, 57.1, 2, "31% C 2s, 23% O 2p"], [19.7, 50.0, 2, "69% O 2p, 28% H 1s"], [33.2, 71.8, 2, "70% O 2s, 26% H 1s"], [34.6, 78.9, 4, "57% O 2s"], [62.6, 64.3, 6, "99% Pt 5p", "DFT's"], [108.4, 50.2, 2, "97% Pt 5s", "DFT's"], [283.0, 435.4, 4, "99% C 1s", "DFT's"], [524.8, 793.8, 6, "100% O 1s", "DFT's"]], "BEB_cross_section_Å²": {"10 eV": 0.51, "12 eV": 1.65, "15 eV": 3.24, "20 eV": 6.33, "30 eV": 11.1, "50 eV": 15.1, "70 eV": 16.2, "100 eV": 16.2, "200 eV": 13.4, "500 eV": 8.19, "1000 eV": 5.05}, "its_peak": {"eV": 82, "Å²": 16.3}, "BEB_rate_coefficient_for_Maxwellian_electrons_m³_per_s": {"kT = 2 eV": 7.5e-16, "kT = 3 eV": 4.8e-15, "kT = 5 eV": 2.6e-14, "kT = 10 eV": 1.2e-13}, "agreement": "Its first level, at 8.69 eV, is within 1% of ωB97M-V's vertical ionisation energy without its spin–orbit shift. Its peak is 18% above that on Hartree–Fock's levels, and its rate at kT = 3 eV is 51% above theirs."}, "in_ωB97M-V": {"dipole_moment_D": 3.97, "mean_polarisability_Å³": 11.5}, "atoms_in_ωB97X-D3(BJ)_Å": "Pt 0.000 0.000 0.000; C 0.150 -1.870 0.243; O 0.228 -3.006 0.225; C -0.176 1.275 -1.388; O -0.279 1.912 -2.326; O -0.039 1.199 2.311; H -0.640 1.950 2.285; H -0.383 0.609 2.988", "run_times": ["ωB97X-D3(BJ) relaxations of a neutral species, with its vibrations, and its single points in four functionals and with spin–orbit coupling, and its ions at that structure, its Hartree–Fock orbitals and its dipole in small fields, in PySCF (8 atoms): 887 s on 8 vCPUs (AMD EPYC).", "ωB97X-D3(BJ) single points of a neutral and its cation, with the neutral's Hartree–Fock orbitals and G0W0 levels, in PySCF (8 atoms): 42 s on 4 vCPUs (Intel Xeon)."]}